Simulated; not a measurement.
{"formula": "Mn2GaB2", "space_group": "Cmmm", "property": "optical response and colour of a metal", "method": {"name": "r²SCAN", "program": "dft", "known_error": "In our tests on 21 metals, its reflectance near 633 nm missed the measured one by 4 percentage points in the median, but by 19 to 28 in copper, TiN and AuAl₂, and in an earlier test by 38 in VN."}, "notes": ["The spectrum is that of independent particles, without local fields or spin–orbit coupling. The free electrons' damping isn't calculated, but taken as 0.1 eV. The transitions between bands are smeared by 0.1 eV, and their lifetimes, which would smooth peaks and dips, are left out.", "A reflectance is a flat surface's at normal incidence, and the colour is that of its mirror reflection in daylight. They and ε are means over polarisations. The film is free-standing and has that mean ε, and the sunlight is AM1.5G. The sphere is far smaller than the wavelength, and a value for a range is a mean over photon energy.", "These are the figures of the magnetic order that is given, and can change much with that order. The plasma energy and colour can be far off if the moments are false.", "The lowest plasmon is taken as the first energy at which ε₁ rises through zero with an ε₂ under 2, or under 5 if that zero is sharp. The strongest peak of energy loss can lie far higher. Over 8 eV ε₁ often grazes zero, so the plasmon can be many eV wide, and another zero could have counted. Its energy hasn't been tested against measurement.", "The remaining notes are on the crystal's structure and ground state.", "r²SCAN can give a metal moments that are too large, or that the real one lacks, and can choose the wrong order."], "values": {"unscreened_plasma_energy_of_free_electrons_eV": 3.95, "least_unscreened_plasma_energy_over_polarisations_eV": 3.83, "polarisation_of_plasmon_and_onset": "none, as they are those of the mean ε", "lowest_plasmon_eV": 21.28, "interband_onset_eV": null, "reflectance_percent": {"450 nm": 43, "550 nm": 46, "633 nm": 45, "650 nm": 46}, "permittivity_at_633_nm": {"ε1": 4.8, "ε2": 14}, "interband_ε2": {"0.5 eV": 40, "0.75 eV": 34, "1 eV": 28, "1.25 eV": 22, "1.5 eV": 18, "2 eV": 14, "3 eV": 13, "5 eV": 9.3}, "colour_CIELAB": {"L*": 74, "a*": -3, "b*": 3, "C*": 4}, "sunlight_absorbed_by_an_opaque_piece_percent": 48, "daylight_through_a_10_nm_film_percent": 27, "width_of_hyperbolic_range_eV": 0.0, "absorption_of_a_small_sphere_in_water_um2_per_um3": {"400 to 700 nm": 15, "700 to 1350 nm": 6.3}, "mean_interband_ε2_from_800_to_2500_nm": 28}, "structure": {"cell": {"a": 2.983, "b": 10.921, "c": 3.054}, "sites": [["Mn", "4i", 0, 0.1422, 0], ["Ga", "2c", 0.5, 0, 0.5], ["B", "4j", 0, 0.2906, 0.5]], "relaxed_in": "r²SCAN", "starting_structure": "a calculated one from the Open Quantum Materials Database"}, "ground_state": {"method": "r²SCAN", "program": "dft", "energy_above_hull_meV_per_atom": 89, "magnetic_order": "antiferromagnetic"}, "notes_on_the_results": {"notes": ["The free electrons' plasma energy is 3.95 eV (4.0 along a, 3.8 along b and 4.0 along c). The mean ε₁ first rises through zero at 1.38 eV, but with an ε₂ of 20 that is too damped to count as a plasmon. The lowest zero that is sharp, or has little loss, is the plasmon at 21.28 eV.", "Up to 8 eV, the mean ε₂ of the transitions between bands has a local peak of 11 at 7.0 eV. It is already over 1 at 0.3 eV, the lowest energy that is looked at, so no onset is given. A clear window, in which it stays under 1 just above the plasmon, is looked for only where the plasmon lies under 5 eV.", "At 633 nm, by axis, ε is 2.2 + 11i along a, −0.26 + 14i along b and 12 + 17i along c. Depending on the polarisation, it reflects 41% along a, 48% along b and 45% along c, a contrast of 7 points.", "The absorption of a small sphere of it in water has no strong, clear peak between 0.5 and 5 eV, but rises to 41 μm² per μm³ by 5 eV. The sphere's plasmon needs ε₁ near −3.5 and a small ε₂.", "From 0.84 eV to 1.97 eV, ε₁ is negative for one polarisation and positive for another, and that is the widest of several such stretches. But to count as hyperbolic it has to be larger in size than ε₂ in both, and no such range is 0.05 eV wide. Within that stretch it comes nearest at 1.38 eV, where ε is −7.6 + 18i along a, 0.07 + 24i along b and 7.4 + 18i along c."]}, "run_times": {"this_property": ["r²SCAN single point with independent-particle optics (10 atoms, 864 k-points, 55 empty bands, spin-polarised): 13 min on 16 vCPUs (AMD EPYC)."]}}